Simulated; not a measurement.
{"formula": "MgAgSb", "space_group": "F-43m", "property": "Mössbauer parameters", "of": {"nucleus": "121Sb"}, "method": {"name": "r²SCAN", "program": "dft", "known_error": "In our tests its isomer shifts missed 16 measured ones by 0.5 mm/s on average, and its quadrupole couplings missed 83 measured ones of various elements, three of them Sb's, by 10% in the median."}, "notes": ["The parameters are for atoms at rest. Velocities are for the γ ray of 37.13 keV.", "The isomer shift is against InSb, from the density at the nucleus by a straight line that is fitted to the measured shifts of 16 sites. In our tests that line put InSb itself at +0.47 mm/s, and not at zero. How well it ranks similar crystals hasn't been tested.", "The values leave out spin–orbit coupling.", "The remaining notes are on the crystal's structure and ground state.", "A crystal with this formula and space group has been made, but this one began from another, predicted structure, and needn't have the same arrangement of atoms.", "With spin–orbit coupling a gap in r²SCAN is usually too narrow, so it needn't be nearer the real one than the gap without."], "caution": "The crystal's structure or ground state is in some doubt; see the notes after the results.", "values": {"sites": {"Sb": {"isomer_shift_mm_per_s": 1.64, "quadrupole_coupling_mm_per_s": 0}}}, "structure": {"cell": {"a": 6.659}, "sites": [["Mg", "4a", 0, 0, 0], ["Ag", "4b", 0.5, 0.5, 0.5], ["Sb", "4c", 0.25, 0.25, 0.25]], "relaxed_in": "r²SCAN", "starting_structure": "a calculated one from the Open Quantum Materials Database"}, "ground_state": {"method": "r²SCAN", "program": "dft", "energy_above_hull_meV_per_atom": 35, "magnetic_order": "none"}, "notes_on_the_results": {"notes": ["By Löwdin's projections, Sb's valence shell holds 1.75 s and 4.76 p electrons. These counts move charge from anions to cations, so they compare only between sites with like neighbours, and to about 0.03 electron. In a few test crystals an s electron was worth about −19 mm/s of shift, and a p electron +1.", "The remaining notes are on the crystal's structure and ground state.", "Another structure of this formula, one from the Materials Project in space group F-43m too but with its atoms arranged differently, lies 15 meV per atom below the crystal.", "Another structure of this formula, a measured one (COD 1543081) in space group I-4c2, lies 12 meV per atom below the crystal.", "Without spin–orbit coupling, a narrow gap in r²SCAN of a compound of Sb, Te, Hg or Tl can be too wide as well as too narrow."]}, "run_times": {"this_property": ["r²SCAN single point with electric field gradients (3 atoms, 8×8×8 k-mesh): 7 s on 4 vCPUs (Intel Xeon).", "r²SCAN single point (3 atoms, 8×8×8 k-mesh): 5 s on 4 vCPUs (Intel Xeon).", "Together these used 48 vCPU-seconds."]}}